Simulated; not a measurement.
{"formula": "Ba2FeAs2", "space_group": "Ibam", "property": "Bader charges", "method": {"name": "r²SCAN+rVV10, with Bader's analysis of the density", "program": "our DFT code", "known_error": "In our tests on over 100 crystals, our DFT code's and VASP's mean charges of an element differed by 0.01 e in the median, and by about 0.3 e at most, in perchlorates, where our DFT code's match a calculation with all the electrons."}, "notes": ["A Bader charge is not an oxidation state: in a salt it's usually smaller, and in an alloy it also counts how the atoms share the space.", "Our own script averages the atoms' charges, and gives any maximum of the density on a bond between two like atoms of a non-metal or metalloid to those atoms.", "Electrons between the atoms, as in an electride, count as an atom's unless the density has a maximum there.", "The remaining notes are on the crystal's structure and ground state.", "r²SCAN puts the magnetic metals Cr, Fe and Co too low in energy beside many of their compounds, so one that has been made can seem unstable, most of all where that element is among its competing phases.", "r²SCAN+rVV10 can give a metal moments that are too large, or that the real one lacks, and can choose the wrong order."], "caution": "The crystal's structure or ground state is in some doubt; see the notes after the results.", "structure": {"cell": {"a": 6.939, "b": 13.45, "c": 6.353}, "sites": [["Ba", "8j", 0.1885, 0.3583, 0], ["Fe", "4a", 0, 0, 0.25], ["As", "8j", 0.1972, 0.1047, 0]], "relaxed_in": "r²SCAN+rVV10", "starting_structure": "a calculated one from the Open Quantum Materials Database"}, "values": {"mean_charges_e": {"Ba": 1.28, "Fe": 0.53, "As": -1.54}, "mean_basin_volumes_Å3": {"Ba": 29.5, "Fe": 14.0, "As": 37.6}}, "ground_state": {"method": "r²SCAN+rVV10", "program": "our DFT code", "energy_above_hull_meV_per_atom": 61, "magnetic_order": "antiferromagnetic", "kind_of_order_is_decided_in_this_method": false}, "notes_on_the_results": {"notes": ["The remaining notes are on the crystal's structure and ground state.", "The magnetic order is undecided, since the lowest states are too close to rank with confidence.", "The ground state's bands, in r²SCAN+rVV10, touch or overlap only slightly, and that functional can close a real gap."]}, "run_times": {"this_property": ["Our DFT code, r²SCAN+rVV10 single point with Bader charges (20 atoms, 160 k-points, spin-polarised): 88 s on 16 vCPUs (AMD EPYC)."]}}